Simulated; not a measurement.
{"material": "amorphous SiO₂/largely crystalline HfO₂ with an oxide layer of 75% Mo and 25% Te", "family": "dipole layers between amorphous silica and largely crystalline hafnia", "design": {"dopant": "Te", "codopant": "Mo", "share": 75}, "added_cations_1e14_per_cm2": {"Mo": 5.44, "Te": 1.81}, "method": "Learned potentials made this structure. NEP89 quenched the two films, and PET-MAD relaxed them, and then, with every mass set to 25 u, melted the middle of the stack at 5000 K, held it at 3200 K for 4.5 ps, cooled it to 1400 K in 9 ps and then to 100 K, and relaxed it. r²SCAN in our DFT code at 500 eV (PAW, Γ point, dipole correction) then relaxed it for up to 12 steps, towards 0.12 eV/Å. Atoms tagged 0 stayed where the potentials put them, and those tagged 2 moved as one body. The undoped stacks' and crystalline oxides' values were calculated beforehand in our DFT code, with the same PAW files. A threshold shift is the vacuum step of a blank, which is the same stack with a layer of HfO₂, less this stack's. Each film's order is measured by the strongest Bragg peak of its outermost 12 cations, which is 1 in a perfect crystal. With only that many atoms, even a glass has a sizeable peak by chance. They are mostly atoms that are held during the melt, so either film can be less ordered nearer the layer. A cell counts only if a chain of bonds to oxygen joins the silica to the hafnia. By our own rule, a bond is within 1.25 times the sum of two covalent radii, or 3.1 Å for Ag, Cd, Hg, Tl, Pb, Bi and Po. This test wasn't applied to the blank's cells, or to those of the check against measurements.", "check_against_measurements": {"summary": "This method missed its check against measured shifts twice. At first, against the stack with no layer, only three of La, Al, Y, Mg and Sc had the right sign, where four were asked. The blank was brought in after that, and Ti, Ta, Sr and three lanthanides were tried, the last with Y standing in for them in the melt. Differences between layers were then 0.32 V off (root mean square), where 0.25 was allowed and predicting no change gives 0.44. Against the blank, ten of the 11 shifts were too negative, and two of the three measured as positive weren't reproduced. The most negative shift was about twice the largest reported for it, and for the four new elements with negative measured shifts, differences were no better than predicting none. So the check supports a large change's direction, and not its size. Most measured doses are unknown, and two values are inferred from abstracts. The other elements, and the gap, thickness and energy, are unchecked.", "properties": {"threshold shift": {"bar": "missed, with differences between layers 0.32 V off, where 0.25 was allowed and predicting no change gives 0.44, and two of three measured positive shifts not reproduced", "least_change_taken_as_resolved": "0.75 V"}}}, "limits": "There is no silicon channel, gate metal or fixed charge, and the layer was put at the interface by hand. The potentials have no explicit long-range electrostatics. PET-MAD's energies favour large dipoles more than r²SCAN's do, so it probably exaggerates differences between layers. The slab's free faces can set its gap. The melt's height is fixed by an assumed volume for each oxide, which the added thickness mostly repeats.", "zero_of_the_shifts": "The blank only adds HfO₂ to HfO₂, which should shift nothing, yet its vacuum step lies 0.26 ± 0.05 V from that of the stack with no layer, for an unknown cause. So the zero of these shifts is unsure by about that much, and those from the blank were mostly more negative than the measured ones.", "cells": 109, "threshold_shift_V": {"mean": -0.518, "standard_error": 0.078}, "added_thickness_angstrom": {"mean": 4.293, "standard_error": 0.027}, "slab_gap_r2SCAN_plus_HSE06_opening_eV": {"mean": 3.043, "standard_error": 0.065}, "energy_per_cation_from_crystalline_oxide_eV": {"mean": -0.113, "standard_error": 0.034}, "single_cells_shifts_V": [0.02, 0.27, -1.02, -0.12, -0.93, 0.67, -0.38, -1.14, 0.45, -0.32, 0.37, -1.74, -0.84, -0.59, -0.88, -1.74, 0.17, -0.3, -0.44, -1.1, -1.05, -1.14, 0.03, -1.35, -0.37, -1.22, -0.51, -0.84, -0.75, -1.75, -0.85, 0.27, -0.31, 0.33, -1.84, 0.83, -1.62, 0.33, -0.16, 0.12, 1.23, 0.4, 0.84, 1.04, -0.44, 0.66, 0.11, -0.18, -0.47, -1.25, -0.98, -0.13, -2.19, -1.86, 0.11, -0.68, -1.93, -0.03, -1.0, -0.89, -0.2, -1.14, -0.3, -0.83, -0.8, -0.06, 0.26, 1.23, -1.09, 0.04, -0.12, -1.47, -2.24, -1.13, -0.91, 0.47, -0.51, -0.39, -1.66, -0.78, -0.62, -0.38, -1.88, -2.12, -0.16, -1.18, -0.21, 1.02, -1.34, 0.38, 0.82, -0.39, -1.59, -1.24, -0.65, -2.12, 0.16, -0.67, -0.73, -0.81, -1.17, 0.66, -0.82, 0.56, -0.06, -1.0, 0.05, -0.41, 0.14], "report": "Means over 109 cells, each ± its standard error. Learned potentials melted, quenched and relaxed them, and r²SCAN relaxed their middles further.\nLeft out: 14 because no chain of bonds joined the silica to the hafnia; 5 because the gap was under 0.2 eV.\nThreshold shift from the blank: −0.52 ± 0.08 V. Single cells scatter by 0.81 V, with quartiles of −1.09, −0.47 and +0.05 V.\nThat is a dipole of −0.19 ± 0.03 D for each added cation, counted positive where the hafnia's side is positive.\nFrom the stack with no layer, the shift would be −0.25 ± 0.09 V. The check against measurements didn't settle which zero is better.\nFormal ionic charges on the same atoms, with no electronic screening, would give −2.59 ± 0.54 V from the blank.\nIn 4 of the cells, HSE06 at fixed atoms moves the shift by −0.03 ± 0.02 V. That isn't included.\nNo measured shift was compared for Mo.\nNo measured shift was compared for Te.\nMo: effective coordination number 4.0, with Mo–O bonds of 1.79 Å. Of its oxygens, 13% also bind Si and 48% Hf. Its depths have a standard deviation of 1.9 Å.\nTe: effective coordination number 3.3, with Te–O bonds of 1.92 Å. Of its oxygens, 30% also bind Si and 43% Hf. Its depths have a standard deviation of 2.4 Å.\nAgainst the stack with no layer, Si–O–Si bridges change by +0.9 ± 0.2 a cell, and oxygens on just one Si by −1.6 ± 0.3. Against the blank, whose HfO₂ itself opens about two bridges, they change by +3.0 ± 0.2 and −5.9 ± 0.3.\nIn 43 of the 109 cells in the mean, cutting 3 bonds or fewer would part the two films. The other 66 have a mean shift of −0.57 ± 0.10 V.\nThe outermost cations' strongest Bragg peak has a median of 1.00 in the hafnia and 0.59 in the silica.\nThickness added to the stack with no layer: +4.29 ± 0.03 Å. The melt was held 4.01 Å taller, by an assumed 55.2 Å³ for each added cation with its oxygen, so this thickness mostly repeats an input.\nGap of the whole slab: 3.04 ± 0.06 eV, against 5.08 in the blank. It is r²SCAN's mean of 2.06 eV, plus the 0.98 eV that HSE06 adds in 4 of the cells.\nIn r²SCAN the highest filled state lies 92% on O, with 42% in the two unmelted outer layers. In r²SCAN the lowest empty state lies 58% on Mo, 38% on O, with 0% in the two unmelted outer layers. A state's shares are as our DFT code divides it among the atoms, and another division would give other shares.\nEnergy to take in a cation from MoO₃ (space group 52, relaxed in r²SCAN in VASP) and TeO₂ (space group 61, relaxed in r²SCAN in VASP): −0.11 ± 0.03 eV. It includes what the fast quench leaves in the glass.\nr²SCAN's root mean square force on the melted atoms was 0.24 eV/Å before it relaxed them. The largest force left in a cell has a median of 0.11 eV/Å, and is at most 2.18.", "run_times": ["melt and quench of 2 cells with the learned potential PET-MAD, 64 runs (174 atoms): 2,649 to 7,517 s each on 4 vCPUs (AMD EPYC, Intel Xeon).", "r²SCAN relaxation in our DFT code, 128 runs (174 atoms): 119 to 996 s each on 16 vCPUs (AMD EPYC, Intel Xeon).", "HSE06 single point in our DFT code, 4 runs (174 atoms): 611 to 1,104 s each on 16 vCPUs (AMD EPYC, Intel Xeon)."]}